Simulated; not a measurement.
{"title": "HF breaking the Si–Si back bond of (*Si)(*SiH)₂Si(OH), on Si(110), with one H on each top Si atom", "sort": "cleavage of a back bond", "process": "chemical etching, by neutral molecules or atoms in a vacuum, with no ions, light or solvent", "equation": "(*Si)(*SiH)₂Si(OH) + HF(g) → (*SiH)₂SiF(OH) + *SiH", "notation": "A star marks an atom that is bound to the rest of the solid, a dot a dangling bond, and (g) one molecule or atom in the gas.", "surface": "Si(110), with one H on each top Si atom. On the reacting Si atom, OH took the place of H.", "molecules": ["HF, hydrogen fluoride"], "series": [{"series": "A molecule breaks one of a surface atom's bonds (the proton's relay: none; the surface: Si(110), with one H on each top Si atom; the site: 1; the bond: to *Si (a back bond); the atom's end groups: (OH); the atom's bonds to the solid: 3)", "what_changes": "the etchant", "here": "HF"}, {"series": "A molecule breaks one of a surface atom's bonds (the etchant: HF; the proton's relay: none; the surface: Si(110), with one H on each top Si atom; the site: 1; the atom's end groups: (OH); the atom's bonds to the solid: 3; the kind of bond: one to the solid)", "what_changes": "the bond", "here": "to *Si (a back bond)"}, {"series": "A molecule breaks one of a surface atom's bonds (the etchant: HF; the proton's relay: none; the surface: Si(110), with one H on each top Si atom; the site: 1; the bond: to *Si (a back bond); the atom's bonds to the solid: 3)", "what_changes": "the atom's end groups", "here": "(OH)"}, {"series": "A molecule breaks one of a surface atom's bonds (the etchant: HF; the proton's relay: none; the atom's end groups: (OH); the atom's bonds to the solid: 3; the kind of bond: one to the solid)", "what_changes": "the surface and its site, and where an atom has unlike bonds the one that breaks", "here": "Si(110), with one H on each top Si atom; site 1; (*Si)(*SiH)₂Si(OH); bond to *Si (a back bond)"}, {"series": "A molecule breaks one of a surface atom's bonds (the etchant: HF; the proton's relay: none; the surface: Si(110), with one H on each top Si atom; the site: 1; the atom's end groups at first: (OH); the kind of bond: one to the solid; the earlier steps' gas: H₂O)", "what_changes": "the number of earlier steps on that atom, and where an atom has unlike bonds the one that breaks", "here": "0, (*Si)(*SiH)₂Si(OH), bond to *Si (a back bond)"}], "method": {"slab": "The slab was cut from the bulk crystal, with 5 atomic layers and an H-capped back. The lowest layer and its H are held. For this record DFT relaxed all but the 24 held atoms of the slab's 85 (Si₆₀H₂₄O), in a periodic cell of 11.53 by 10.87 Å at 90° (1.25 nm²) that is 25 Å high. The cell's sides and the held atoms' places were set beforehand, with our DFT code, another plane-wave PAW code.", "dft": "Plane-wave PAW DFT in VASP 6.6.1, with a cutoff of 500 eV, a 2×2 mesh of k-points shifted from Γ by 0.5 and 0.5 of a step, Gaussian smearing of 0.01 eV and a dipole correction. Each gas is one molecule in a box, at the same cutoff. The PAW datasets are VASP's F_GW_new, H_GW, O_GW_new and Si, whose projectors are applied in real space on slabs. Structures were converged on r²SCAN+rVV10's own forces, to 0.03 eV/Å unless a doubt says otherwise, by our optimiser, in which a learned potential only chooses the next point. Each energy is then a single point from a fresh start, with its total moment held at a whole number. Where a closed shell on a slab had orbitals that polarise easily, or a narrow gap, a start with opposed moments was tried too, and a triplet if that won, if the gap was narrow or, in r²SCAN+rVV10, if one atom had filled and empty levels close together. A molecule with a small gap was tried at other total moments. Other methods began from r²SCAN+rVV10's moments, and on a slab kept an open shell's total. The lowest state is given, and that search can miss a lower one. The values in HSE06-D3(BJ), rev-vdW-DF2 and RPBE are such single points on r²SCAN+rVV10's structures, and not those methods' own minima or saddles. RPBE has no dispersion term, so can put a state that dispersion binds, as it does a large adsorbed molecule, far too high. Short launches in RPBE start each run, seed its spins, and print the charges of r²SCAN+rVV10's orbitals, which they then hold still. Their energies and forces, of which VASP can warn, aren't used. HSE06's exact exchange is on VASP's coarser grid (PRECFOCK = Fast), which by an estimate puts about 1% of such cases off by 0.02 to 0.05 eV, or over 10% of a small value.", "search": "Paths were searched with the potential PET-MAD (PET-MAD-S 1.6, learned from r²SCAN without spin), with D3(BJ) added. From 1 choice of reacting atoms it relaxed 112 poses with the bonds half made, tried to climb from 16 of them to saddles, and drove the bonds from 10 other starts, and found 14 paths, repeats included. 3 of the lowest paths were then tried in DFT. The record gives one that runs downhill from the gas if there is one, and otherwise the lowest, preferring those without side reactions. Each saddle has a negative curvature in DFT, and was followed down on both sides. A lower path, or another reaction altogether, may exist. Any barrier between the gas and the path's start wasn't searched for in DFT. Beside those counts, a second search from 40 new starts, with another learned potential, offered DFT one further path. The path that is given came from it. The lowest product was also sought by a second search, from new starts.", "clusters": "A value “on a cluster” is the slab's in HSE06-D3(BJ), plus the named method's less HSE06-D3(BJ)'s on H17FOSi7, which is cut from each structure around the reacting atoms, with H on its 13 cut bonds. A gas is its own cluster. Those runs are PySCF's, all-electron and scalar-relativistic (X2C), with density fitting and no counterpoise correction. The functionals are in x2c-TZVPPall with added diffuse functions, and the VV10 and rVV10 terms are evaluated on densities that were converged without them. CCSD(T) is on restricted Hartree–Fock orbitals in x2c-TZVPPall, with a frozen core, and without the empty natural orbitals that MP2 and HSE06 hardly fill. MP2 adds those orbitals and the step to x2c-QZVPPall with diffuse functions, without extrapolating. Whatever the cluster leaves out, such as most of a molecule's binding by dispersion, stays the hybrid's. As a test of the cut, the change from r²SCAN+rVV10 to HSE06-D3(BJ) in the barrier differs by 0.02 eV between cluster and slab, or 1% of that value. In six steps of deposition, ωB97M-V's values on a cluster lay a mean 0.07 eV (6%) from its values on the whole slab in our DFT code, mostly binding more, and 0.19 eV (25%) for one adsorption.", "zero_point_terms": "They are harmonic, from the vibrations of 13 atoms at and around the reacting bonds, with all the others held. DFT's are from central differences of 0.03 Å, which soften the turning of an X–H, so that a free H₂'s or HF's reads up to about 200i cm⁻¹. "}, "known_errors": ["Where 17 saddles from the same search were set against experiments, mostly for small molecules on silicon and metals, r²SCAN+rVV10's energy from the gas was off by 0.38 eV on average (70% of their mean size), and too low in 16. Against seven measured activation energies of eliminations from silanes, halodisilanes and germanes in the gas, r²SCAN+rVV10 with zero-point terms was off by 0.18 eV on average (8%), and missed our mark on the changes between like reactions (0.28 eV off, or about 100% of their mean size). On those molecules ωB97M-V (7%) and CCSD(T) (5%) met our marks. The highest step of one atom's removal didn't predict the measured activation energies of eight whole etches of Si and SiO₂, and missed our mark. Three of those, all by halogens or their atoms, had a stage for which no path to a stable product was found, and the other five were off by 0.8 eV on average (about 80%). These checks, and any counts of repeated searches, are from calculations in our DFT code, another code. The quickest 26 of 28 steps that were searched afresh in both codes had the same sort of outcome, though in one a search found only a part of the path. Their r²SCAN+rVV10 barriers and other energies differed by a mean 0.018 eV (under 2%), and by at most 0.05 eV but for two reaction energies (0.13 and 0.28 eV), whose searches probably found different products. The other 2 weren't compared.", "In a random 44 steps with a whole barrier, a harder search from another seed moved that by a mean 0.04 eV (3%), and lowered no highest saddle by over 0.05 eV, but in two it found only a barrier 0.3 or 0.5 eV (5 or 48%) higher. Of eight with a partial or stray path, it lowered one by 1.05 eV (75% of those barriers' mean). Of 11 with no barrier, it gave a saddle in one. ", "Energies are electronic ones, extrapolated to no smearing, with no zero-point, thermal or entropy terms and no spin–orbit coupling. They hold for this slab and coverage, and the slab's size wasn't varied for this case."], "reacting_bonds": {"mechanism_searched": "The reacting Si atom gains F, and the Si atom from which it parts gains H.", "site_and_mechanism": "directly", "bonds_to_form": ["Si49–F86", "Si46–H87"], "bonds_to_break": ["F86–H87", "Si49–Si46"]}, "outcome": "One saddle was found on the path.", "values": [{"quantity": "barrier", "definition": "The energy of the saddle less that of the adsorbed complex. The path itself starts 0.11 eV above the latter, and no barrier between those two was calculated.", "eV": {"r²SCAN+rVV10": 1.98, "CCSD(T) on a cluster": 2.26, "HSE06-D3(BJ)": 2.1, "rev-vdW-DF2": 1.91, "RPBE": 2.03, "ωB97M-V on a cluster": 2.11}, "agreement": "The slab's 3 methods with dispersion span 0.19 eV, or 10% of r²SCAN+rVV10's value.", "zero_point_term_to_add_eV": {"r²SCAN+rVV10": -0.1}}, {"quantity": "saddle's energy from the gas", "definition": "The energy of the saddle less that of the reactants apart. It's negative where the saddle lies below the gas's level.", "eV": {"r²SCAN+rVV10": 1.53, "CCSD(T) on a cluster": 1.87, "HSE06-D3(BJ)": 1.67, "rev-vdW-DF2": 1.47, "RPBE": 1.8, "ωB97M-V on a cluster": 1.7}, "agreement": "The slab's 3 methods with dispersion agree on the sign, and span 0.20 eV, or 13% of r²SCAN+rVV10's value. RPBE, without dispersion, has the same sign as r²SCAN+rVV10.", "zero_point_term_to_add_eV": {"r²SCAN+rVV10": -0.02}}, {"quantity": "reverse barrier", "definition": "The energy of the saddle less that of the path's end.", "eV": {"r²SCAN+rVV10": 2.49, "CCSD(T) on a cluster": 2.76, "HSE06-D3(BJ)": 2.4, "rev-vdW-DF2": 2.32, "RPBE": 2.45, "ωB97M-V on a cluster": 2.67}, "agreement": "The slab's 3 methods with dispersion span 0.17 eV, or 7% of r²SCAN+rVV10's value.", "zero_point_term_to_add_eV": {"r²SCAN+rVV10": -0.04}}, {"quantity": "adsorption energy", "definition": "The energy of the adsorbed complex less that of the reactants apart. It's negative where the gas binds, before it reacts. Only places near the reacting sites were searched.", "eV": {"r²SCAN+rVV10": -0.45, "CCSD(T) on a cluster": -0.39, "HSE06-D3(BJ)": -0.43, "rev-vdW-DF2": -0.43, "RPBE": -0.23, "ωB97M-V on a cluster": -0.41}, "agreement": "The slab's 3 methods with dispersion agree on the sign, and span 0.02 eV, or 4% of r²SCAN+rVV10's value. RPBE, without dispersion, has the same sign as r²SCAN+rVV10.", "zero_point_term_to_add_eV": {"r²SCAN+rVV10": 0.07}}, {"quantity": "reaction energy", "definition": "The energy of the path's end less that of the reactants apart. It's negative where the step releases energy. The product is the minimum in which this path ends, and may not be the lowest.", "eV": {"r²SCAN+rVV10": -0.96, "CCSD(T) on a cluster": -0.89, "HSE06-D3(BJ)": -0.73, "rev-vdW-DF2": -0.85, "RPBE": -0.65, "ωB97M-V on a cluster": -0.97}, "agreement": "The slab's 3 methods with dispersion agree on the sign, and span 0.23 eV, or 24% of r²SCAN+rVV10's value. RPBE, without dispersion, has the same sign as r²SCAN+rVV10.", "zero_point_term_to_add_eV": {"r²SCAN+rVV10": 0.02}}], "rate_constants": {"about": "log₁₀ of rates in s⁻¹ over one saddle at one site, by harmonic transition-state theory. Each takes its method's energies, and r²SCAN+rVV10's quantum vibrations of the atoms that the zero-point terms cover, with those under 50 cm⁻¹ raised to that. The spread is that of the methods with dispersion. It isn't the whole error, since tunnelling, other paths, anharmonic motion and the other atoms' entropy are left out. None is given where a barrier is too low for the theory, or from a molecule that the method binds by under 3kT. They haven't been checked against measurements, and aren't rates of growth or etching.", "tables": [{"of": "From the gas over the saddle. It's for a free site and an ideal gas at 1 Torr, and holds while adsorbed molecules mostly desorb again. None is given where they would mostly fill the site.", "rates": [{"celsius": 25, "log10_per_second": {"r²SCAN+rVV10": -22.1, "CCSD(T) on a cluster": -27.9, "HSE06-D3(BJ)": -24.5, "rev-vdW-DF2": -21.1, "RPBE": -26.6, "ωB97M-V on a cluster": -24.9}, "spread_in_decades": 6.8}, {"celsius": 250, "log10_per_second": {"r²SCAN+rVV10": -11.2, "CCSD(T) on a cluster": -14.5, "HSE06-D3(BJ)": -12.5, "rev-vdW-DF2": -10.6, "RPBE": -13.8, "ωB97M-V on a cluster": -12.8}, "spread_in_decades": 3.9}, {"celsius": 600, "log10_per_second": {"r²SCAN+rVV10": -5.3, "CCSD(T) on a cluster": -7.3, "HSE06-D3(BJ)": -6.1, "rev-vdW-DF2": -4.9, "RPBE": -6.8, "ωB97M-V on a cluster": -6.2}, "spread_in_decades": 2.4}]}, {"of": "From the adsorbed complex over the saddle. The molecule can desorb instead, so this doesn't rank gases by how readily they react.", "rates": [{"celsius": 25, "log10_per_second": {"r²SCAN+rVV10": -19.5, "CCSD(T) on a cluster": -24.3, "HSE06-D3(BJ)": -21.5, "rev-vdW-DF2": -18.2, "RPBE": -20.3, "ωB97M-V on a cluster": -21.7}, "spread_in_decades": 6.1}, {"celsius": 250, "log10_per_second": {"r²SCAN+rVV10": -5.7, "CCSD(T) on a cluster": -8.4, "HSE06-D3(BJ)": -6.9, "rev-vdW-DF2": -5.0, "RPBE": -6.2, "ωB97M-V on a cluster": -7.0}, "spread_in_decades": 3.4}, {"celsius": 600, "log10_per_second": {"r²SCAN+rVV10": 1.6, "CCSD(T) on a cluster": 0.0, "HSE06-D3(BJ)": 0.9, "rev-vdW-DF2": 2.0, "RPBE": null, "ωB97M-V on a cluster": 0.9}, "spread_in_decades": 2.0}]}, {"of": "Backwards from the path's end over the saddle.", "rates": [{"celsius": 25, "log10_per_second": {"r²SCAN+rVV10": -28.7, "CCSD(T) on a cluster": -33.3, "HSE06-D3(BJ)": -27.2, "rev-vdW-DF2": -25.9, "RPBE": -28.2, "ωB97M-V on a cluster": -31.8}, "spread_in_decades": 7.4}, {"celsius": 250, "log10_per_second": {"r²SCAN+rVV10": -10.7, "CCSD(T) on a cluster": -13.4, "HSE06-D3(BJ)": -9.9, "rev-vdW-DF2": -9.2, "RPBE": -10.4, "ωB97M-V on a cluster": -12.5}, "spread_in_decades": 4.2}, {"celsius": 600, "log10_per_second": {"r²SCAN+rVV10": -1.2, "CCSD(T) on a cluster": -2.8, "HSE06-D3(BJ)": -0.7, "rev-vdW-DF2": -0.2, "RPBE": -1.0, "ωB97M-V on a cluster": -2.2}, "spread_in_decades": 2.6}]}]}, "notes": ["A separate search over sites and conformers found no product of this equation alone that lies more than 0.05 eV below this path's."], "states": {"about": "All of these are r²SCAN+rVV10's, unless a key names another method. An atom's number is its place in the cell, and a bonded neighbour is any atom within about 1.3 times the sum of the covalent radii, which at a saddle can be a mere contact. Energies count from the surface before the step, with any arriving gas far away. An imaginary wavenumber is from DFT's curvature along a direction that the optimiser's model gave, so its size is roughly a lower limit. Stiff vibrations are the harmonic ones above 1300 cm⁻¹, of the atoms around the reacting bonds alone. A slab's gap and edges are those of the whole thin slab at its k-points, surface states and underside included, so they aren't the material's own. Those points omit Γ, so they can overstate even the slab's gap, and serve only to compare states. Where a molecule has no bound empty level, its LUMO is a state of its box. The dipole is the whole cell's, and is positive where its positive end is on top. Bader's charges are left out where their basins were doubtful, and on a slab with covalent bonds between like atoms, where their signs can mislead. Hirshfeld's are on another scale, and are usually several times smaller. ", "in_order": [{"state": "the surface before the step", "is": "a minimum", "lengths_Å": {"Si49–Si46": 2.36}, "stiff_vibrations_per_cm": [2143, 2147, 3749], "bonded_neighbours_Å": {"Si46": "Si28 2.35, Si37 2.35, Si39 2.35, Si49 2.36", "Si49": "O84 1.66, Si58 2.34, Si56 2.35, Si46 2.36"}, "hirshfeld_charges_e": {"Si46": -0.01, "Si49": 0.17}, "gap_eV": {"r²SCAN+rVV10": 2.07, "HSE06-D3(BJ)": 2.5}, "band_edges_from_the_vacuum_eV": {"r²SCAN+rVV10": {"highest_filled": -5.38, "lowest_empty": -3.31}, "HSE06-D3(BJ)": {"highest_filled": -5.63, "lowest_empty": -3.12}}, "dipole_e_Å": -0.05}, {"state": "the arriving gas", "is": "a molecule of HF", "lengths_Å": {"F86–H87": 0.92}, "stiff_vibrations_per_cm": [4055], "bonded_neighbours_Å": {"F86": "H87 0.92", "H87": "F86 0.92"}, "hirshfeld_charges_e": {"F86": -0.22, "H87": 0.22}, "homo_lumo_gap_eV": {"r²SCAN+rVV10": 9.72, "HSE06-D3(BJ)": 10.73}}, {"state": "the adsorbed complex", "is": "a minimum off the path, the lowest that was found with the gas whole, which may lie at another site", "energy_eV": -0.45, "lengths_Å": {"F86–H87": 0.95, "H87–O84": 1.64, "F86–O84": 2.57}, "stiff_vibrations_per_cm": [2149, 2162, 3473, 3711], "bonded_neighbours_Å": {"O84": "H85 0.97, Si49 1.69", "F86": "H87 0.95", "H87": "F86 0.95"}, "hirshfeld_charges_e": {"O84": -0.24, "F86": -0.24, "H87": 0.12}, "gap_eV": {"r²SCAN+rVV10": 2.07, "HSE06-D3(BJ)": 2.5}, "dipole_e_Å": -0.35}, {"state": "the path's start", "is": "a minimum", "energy_eV": -0.33, "lengths_Å": {"Si49–F86": 4.23, "Si46–H87": 4.36, "F86–H87": 0.94, "Si49–Si46": 2.36}}, {"state": "the saddle", "is": "a saddle", "energy_eV": 1.53, "lengths_Å": {"Si49–F86": 2.08, "Si46–H87": 1.99, "F86–H87": 1.02, "Si49–Si46": 3.0}, "angles_deg": {"H87–F86–Si49": 81, "Si46–Si49–F86": 69, "F86–H87–Si46": 162, "Si49–Si46–H87": 46}, "imaginary_wavenumber_per_cm": 261, "stiff_vibrations_per_cm": [2127, 2143, 2333, 3799], "bonded_neighbours_Å": {"Si46": "Si39 2.36, Si28 2.36, Si37 2.38", "Si49": "O84 1.66, F86 2.08, Si58 2.33, Si56 2.34", "F86": "H87 1.02, Si49 2.08", "H87": "F86 1.02"}, "hirshfeld_charges_e": {"Si46": -0.04, "Si49": 0.25, "F86": -0.09, "H87": 0.09}, "gap_eV": {"r²SCAN+rVV10": 1.97, "HSE06-D3(BJ)": 2.4}, "dipole_e_Å": 0.06}, {"state": "the path's end", "is": "a minimum", "energy_eV": -0.96, "lengths_Å": {"Si49–F86": 1.61, "Si46–H87": 1.49, "F86–H87": 2.4, "Si49–Si46": 3.93}, "stiff_vibrations_per_cm": [2121, 2145, 2176, 3814], "bonded_neighbours_Å": {"Si46": "H87 1.49, Si28 2.33, Si39 2.34, Si37 2.35", "Si49": "F86 1.61, O84 1.64, Si58 2.37, Si56 2.38", "F86": "Si49 1.61", "H87": "Si46 1.49"}, "hirshfeld_charges_e": {"Si46": 0.06, "Si49": 0.32, "F86": -0.19, "H87": -0.08}, "gap_eV": {"r²SCAN+rVV10": 2.12, "HSE06-D3(BJ)": 2.55}, "dipole_e_Å": 0.02}]}, "structures": {"about": "Positions in Å of the reacting groups and the atoms that hold them, with the vacuum along +z. The minima and saddles are r²SCAN+rVV10's. The slab is periodic in its plane, so two bonded atoms may be printed a cell apart.", "the path's start": "Si28 5.77 4.08 11.04; Si37 3.84 1.35 12.96; Si39 7.69 1.36 12.95; Si46 5.77 2.72 12.96; Si49 5.74 4.09 14.87; Si56 3.83 5.46 14.84; Si58 7.68 5.41 14.89; O84 5.63 3.15 16.28; F86 6.02 1.07 17.82; H87 6.09 1.79 17.22", "the saddle": "Si28 5.76 4.08 11.09; Si37 3.89 1.37 12.97; Si39 7.65 1.38 12.96; Si46 5.78 2.82 13.09; Si49 5.79 4.61 15.49; Si56 3.73 5.55 14.90; Si58 7.83 5.56 14.89; O84 5.97 4.84 17.13; F86 5.40 2.64 16.04; H87 5.43 2.52 15.03", "the path's end": "Si28 5.77 4.08 11.00; Si37 3.84 1.35 12.96; Si39 7.70 1.35 12.96; Si46 5.77 2.68 12.87; Si49 5.78 4.98 16.05; Si56 3.73 5.61 15.02; Si58 7.81 5.62 15.02; O84 5.87 5.79 17.48; F86 5.74 3.41 16.42; H87 5.77 3.61 14.03"}, "run_times": ["relaxations with the learned potential PET-MAD and D3(BJ) (85 atoms): 46 s on 8 vCPUs (AMD EPYC).", "search for the step's paths with the learned potential PET-MAD and D3(BJ) (87 atoms): 1,758 s on 16 vCPUs (AMD EPYC).", "starts for a second search with the learned potential PET-MAD and D3(BJ) (87 atoms): 266 s on 8 vCPUs (AMD EPYC).", "searches for saddles and their ends with a learned potential, and not DFT (87 atoms): 127 s on one shared H100.", "single points on a second search's paths with the learned potential PET-MAD and D3(BJ) (87 atoms): 50 s on 4 vCPUs (Intel Xeon).", "search for the lowest product with the learned potential PET-MAD and D3(BJ) (87 atoms): 180 s on 16 vCPUs (Intel Xeon).", "first guesses at the step's saddles with the learned potential PET-MAD and D3(BJ) (87 atoms): 306 s on 16 vCPUs (AMD EPYC).", "relaxations with a learned potential, and not DFT (87 atoms): 43 s on one shared H100.", "checks of the proposed structures with the learned potential PET-MAD and D3(BJ) (87 atoms): 15 s on 8 vCPUs (Intel Xeon).", "single points of a molecule or a capped cluster in HSE06-D3(BJ), ωB97M-V, r²SCAN+rVV10, in a triple-zeta basis, in PySCF, 5 runs (2 to 26 atoms): 10 to 296 s each on 8 vCPUs (AMD EPYC).", "CCSD(T) of a molecule or a capped cluster in a triple-zeta basis, with MP2 in a quadruple-zeta one, in PySCF, 4 runs (24 to 26 atoms): 616 to 1,374 s each on 16 vCPUs (AMD EPYC, Intel Xeon).", "CCSD(T) of a molecule or a capped cluster in a triple-zeta basis, with MP2 in a quadruple-zeta one, in PySCF (2 atoms): 10 s on 8 vCPUs (AMD EPYC)."]}